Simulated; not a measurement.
{"formula": "Mg5In2", "space_group": "Cmcm", "property": "orbital make-up of the electronic states", "method": {"name": "r²SCAN, with Löwdin's projections of the states", "program": "our DFT code", "known_error": "In our tests on 61 crystals, our DFT code and VASP agreed within 0.05 eV on a centre and 1 point on a share nine times in ten, but another choice of orbitals often changes a share by 10 to 60% of itself, and typically moves a centre by 0.1 eV, or by 0.3 for an early metal's d and 0.7 for a metal's p."}, "notes": ["Our DFT code projects the states on free atoms' orbitals, made orthogonal by Löwdin's method, and our own script averages over energy, so counts and shares are approximate.", "A shell's centre is the mean energy of the middle 80% of its filled states, over all its element's atoms, and its marks are the means around their 10% and 90% points. Its count includes its share of the bonds, so a formally empty shell has one too.", "Energies are from the Fermi level, and states are counted down to −17 eV. A shell may have gaps between its marks, so its centre is a mean and needn't be a level. Weight in a distant band can pull a mark far out, and the centre too.", "Densities of states are of both spins, and are converged to about 5%, except beside narrow peaks and in dips. Those at the Fermi level are averaged over about 0.1 eV, so beside a steep edge they take in its tail.", "These states are calculated without spin–orbit coupling, which would split In 5p."], "caution": "Some of these results are doubtful; see the notes after them.", "values": {"filled_shells": {"In 5s": {"electrons_per_atom": 1.6, "centre_eV": -5.73, "lower_mark_eV": -8.0, "upper_mark_eV": -1.9}, "In 5p": {"electrons_per_atom": 3.4, "centre_eV": -2.68, "lower_mark_eV": -5.7, "upper_mark_eV": -0.7}}, "states_at_the_fermi_level_per_eV_per_atom": 0.36, "mean_states_per_eV_per_atom_in_ranges_from_the_fermi_level": {"−1.5 to 0 eV": 0.34, "−0.3 to 0 eV": 0.33, "0 to 0.3 eV": 0.4, "0 to 1.5 eV": 0.4}, "shares_at_the_fermi_level_percent": {"In 5p": 31, "In 5s": 8, "the rest": 61}, "states_at_the_fermi_level_per_eV_per_atom_of_its_element": {"In 5s": 0.1, "In 5p": 0.39}}, "structure": {"cell": {"a": 3.357, "b": 38.35, "c": 4.94}, "sites": [["Mg", "4c", 0, 0.0242, 0.25], ["Mg", "4c", 0, 0.2392, 0.25], ["Mg", "4c", 0, 0.4544, 0.25], ["Mg", "4c", 0, 0.6676, 0.25], ["Mg", "4c", 0, 0.882, 0.25], ["In", "4c", 0, 0.5911, 0.25], ["In", "4c", 0, 0.8058, 0.25]], "relaxed_in": "r²SCAN", "starting_structure": "a calculated one from the Alexandria database"}, "ground_state": {"method": "r²SCAN", "program": "our DFT code", "energy_above_hull_meV_per_atom": 22, "magnetic_order": "none"}, "notes_on_the_results": {"notes": ["Within 1.5 eV of the Fermi level the density of states, per eV and atom and averaged over about 0.1 eV, is highest (0.45) at the upper end of that range. Within 1.5 eV of the Fermi level it is lowest (0.28) at −0.65 eV.", "The rest of the states lies in shells that aren't named, such as most elements' outer s, or in no orbital, as between the atoms. At the Fermi level it is so large that the named shells are a poor description. Most metals' empty p shells aren't projected on, so their neighbours' counts and shares take in part of that weight.", "The remaining notes are on the crystal's structure and ground state.", "The crystal's relaxation moved far from the starting structure.", "Another structure of this formula, one from the Materials Project in space group Ibam, lies 22 meV per atom below the crystal."]}, "run_times": {"this_property": ["Our DFT code, r²SCAN single point with density of states (14 atoms, 847 k-points, 5,200-point k-mesh for the density of states): 69 s on 16 vCPUs (AMD EPYC)."]}}